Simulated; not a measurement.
{"formula": "TlMnAs3S6", "space_group": "P31c", "property": "magnetic ordering temperature, exchange couplings and magnons", "method": {"name": "r²SCAN linear response, with a classical Monte Carlo", "program": "The DFT code and UppASD 6.0.2"}, "notes": ["The spins are turned slightly, with all the electrons free to relax, and the energy is mapped on E = −Σ J e·e over pairs of unit vectors, so a positive J favours parallel spins.", "The Curie–Weiss temperature is much rougher than an ordering temperature, and can have the wrong sign where couplings compete.", "A coupling's neighbours are the number of such pairs that an atom of its first site has, on average.", "With the same couplings, quantum spins S would have mean-field and Curie–Weiss temperatures (S + 1)/S times as large as these classical ones.", "The values leave out spin–orbit coupling.", "The remaining notes are on the crystal's structure and ground state.", "r²SCAN can choose the wrong magnetic order, or give one to a crystal that really has none."], "caution": "Some of these results are doubtful; see the notes after them.", "values": {"neel_temperature_K": null, "mean_field_temperature_K": 186, "curie_weiss_temperature_K": -190, "model_keeps_the_order": true, "magnon_bandwidth_meV": 19, "fastest_magnon_speed_km_per_s": 9.6, "mean_spins_with_what_they_induce_μB": {"Mn": 4.96}, "chief_couplings": [{"pair": "Mn–Mn", "distance_Å": 3.23, "neighbours": 2, "spins": "opposed", "J_meV": -24.1}, {"pair": "Mn–Mn", "distance_Å": 6.47, "neighbours": 2, "spins": "parallel", "J_meV": -0.2}, {"pair": "Mn–Mn", "distance_Å": 9.7, "neighbours": 2, "spins": "opposed", "J_meV": -0.13}, {"pair": "Mn–Mn", "distance_Å": 10.36, "neighbours": 12, "spins": "33% opposed", "J_meV": -0.02}]}, "structure": {"cell": {"a": 9.848, "c": 6.467}, "sites": [["Tl", "2b", "1/3", "2/3", 0], ["Mn", "2a", 0, 0, 0.2302], ["As", "6c", 0.0784, 0.3686, 0.4336], ["S", "6c", 0.0344, 0.4966, 0.7033], ["S", "6c", 0.1163, 0.2402, 0.9823]], "relaxed_in": "r²SCAN", "starting_structure": "a measured one from the Crystallography Open Database"}, "ground_state": {"method": "r²SCAN", "program": "dft", "energy_above_hull_meV_per_atom": 4, "magnetic_order": "antiferromagnetic"}, "notes_on_the_results": {"notes": ["In this calculation it is an insulator.", "All of one atom's couplings add up to: Mn +48.1 meV. In such a sum each counts as positive where it favours this order. The model fades them out between 7 and 14 Å, and each sum is of the faded ones, though the chief couplings are given whole. In the model, parallel spins lie 49 meV per spin above this order, with the structure held.", "This order isn't quite stable in the model, but cooling it in UppASD finds nothing that is lower by a thousandth of its energy.", "In a classical Monte Carlo (UppASD) it orders at 6.4 K, against 186 K in mean field. Its couplings of over a twentieth of the strongest join the spins only into chains. The Monte Carlo's figure then rests on what little holds the order together, and on the shape of the sample that was simulated, so it isn't given as a value. Whether and where the real crystal orders would also depend on quantum fluctuations and on the anisotropy, which is left out.", "The magnons are from linear spin-wave theory without anisotropy. The long waves' speed in the slowest direction couldn't be settled.", "The response is on a k-mesh of 20 points, with a smearing of 0.05 eV.", "For Cr, Mn, Fe and Ni, r²SCAN's couplings are usually too strong (judging by Alaei et al., arXiv:2504.15764). Classical spins order too low, which partly hides that in the temperature.", "The remaining notes are on the crystal's structure and ground state.", "Without a U, the gap in r²SCAN of a compound with moments on an open d shell can be several times too narrow."]}, "run_times": {"this_property": ["r²SCAN single point (44 atoms, 16 k-points, spin-polarised, light settings): 28 s on 16 vCPUs (AMD EPYC).", "r²SCAN single point with exchange couplings (44 atoms, 20 k-points, spin-polarised): 20 min on 16 vCPUs (Intel Xeon).", "UppASD, classical Heisenberg Monte Carlo temperature scan with the model's ground state and spin waves (4 spins and 100 couplings per cell, supercells of some thousands of spins): 2.4 min on 2 vCPUs (AMD EPYC).", "Together these used 5.6 vCPU-hours."]}}